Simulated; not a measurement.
{"formula": "Rb4KHg3F12", "space_group": "Im-3m", "property": "plasma frequency and Fermi velocity", "method": {"name": "r²SCAN", "program": "The DFT code and BoltzTraP2 26.3.1", "known_error": "In our tests on 28 metals, its plasma frequencies missed the measured ones by 13% in the median and were mostly too high, most of all in the magnets Fe and FeSn, at 1.7 and 2.6 times the measured."}, "notes": ["BoltzTraP2 interpolated the bands from 70 irreducible k-points. The sums over the Fermi surface are at 300 K, without spin–orbit coupling. The plasma frequency is Drude's, unscreened. All electrons are taken to have one mean free path λ, which isn't calculated. Correlations that make electrons heavier are left out.", "These are the figures of the magnetic order that is given, and can change much with that order.", "The remaining notes are on the crystal's structure and ground state.", "Without a U, r²SCAN can turn an insulating oxide or halide with moments into a metal.", "r²SCAN can give a metal moments that are too large, or that the real one lacks, and can choose the wrong order."], "caution": "The crystal's structure or ground state is in some doubt; see the notes after the results.", "structure": {"cell": {"a": 9.161}, "sites": [["Rb", "8c", 0.25, 0.25, 0.25], ["K", "2a", 0, 0, 0], ["Hg", "6b", 0, 0.5, 0.5], ["F", "12d", 0.25, 0, 0.5], ["F", "12e", 0.2686, 0, 0]], "relaxed_in": "r²SCAN", "starting_structure": "a calculated one from the Alexandria database"}, "values": {"plasma_frequency_eV": 1.23, "rms_fermi_velocity_1e5_m_per_s": 1.93, "resistivity_times_mean_free_path_1e-16_ohm_m2": 67.6, "spin_polarisation_of_current_percent": -100}, "ground_state": {"method": "r²SCAN", "program": "dft", "energy_above_hull_meV_per_atom": 1, "magnetic_order": "ferromagnetic", "kind_of_order_is_decided_in_this_method": false}, "notes_on_the_results": {"notes": ["The mean plasma frequency is 0.02 eV for the majority spin and 1.23 eV for the minority spin, which add in squares. In these sums the two spins have 0.00 and 0.30 states per eV and atom. With one relaxation time, the current's spin polarisation is 100%, in favour of the minority spin.", "The remaining notes are on the crystal's structure and ground state.", "The ground state's Fermi level lies about 0.2 eV below a gap of about 2.6 eV, with 1 hole between them for every 20 atoms. A functional without exact exchange, or a high symmetry, can spread out a carrier that the real crystal traps."]}, "run_times": {"this_property": ["r²SCAN single point with band energies, 5 runs (20 atoms, 7×7×7 k-mesh, spin-polarised): from 16 s (bands at 34 k-points) to 63 s (bands at 320 k-points) on 16 vCPUs, summing to 2.8 min.", "BoltzTraP2, band interpolation and Boltzmann transport, 3 runs (20 atoms, 6 bands): from 4 s (16 irreducible k-points) to 4 s (70 irreducible k-points) on 4 vCPUs (AMD EPYC), summing to 12 s.", "Together these used 45 vCPU-minutes."]}}